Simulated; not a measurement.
{"formula": "InSe", "space_group": "R3m", "property": "one free layer's structure and bands, and the energy to peel it off the crystal", "method": {"name": "r²SCAN+rVV10, with HSE06 for the gap that is marked so", "program": "dft", "known_error": "In our tests its exfoliation energies lay within the wide scatter of measurements for three crystals and 35% under the one measurement for a fourth, the gaps of 11 monolayers were on average a fifth narrower than tunnelling spectra give on a substrate (which itself narrows them), and the ionisation energies of three dichalcogenides were within 0.15 eV of the usual values on a substrate, so that with the narrow gaps their affinities came out 0.4 to 0.6 eV too large, while wide-gap BN's ionisation energy was 1.5 eV too small. Those tests were all without HSE06."}, "notes": ["Here k is in the reciprocal vectors of the layer's cell.", "The layer's values leave out spin–orbit coupling.", "The shortest contact between the crystal's layers is Se–Se.", "The layer was relaxed with about 14 Å of vacuum between its images, keeping its symmetry, and wasn't tested for distortions or unstable vibrations. Its cell is converged to about 0.3% by its stress, with any steps made between relaxations in fixed cells.", "The space group and the ground state are the bulk crystal's, as are the sizes of the errors in the later notes, though their warnings about the method hold for the layer too."], "caution": "Some of these results are doubtful; see the notes after them.", "values": {"exfoliation_energy_meV_per_Å2": 15.2, "exfoliation_energy_meV_per_atom": 53, "layer_band_gap_eV": 2.06, "layer_gap_is_direct": null, "layer_least_direct_gap_eV": 2.13, "layer_least_direct_gap_at": "Γ", "layer_band_gap_hse06_eV": 2.44, "layer_ionisation_energy_eV": 6.27, "layer_electron_affinity_eV": 4.2, "layer_magnetic_order": "none", "layer_thickness_between_outermost_nuclei_Å": 5.34, "layer_strain_when_freed_percent": -0.3, "layer_spacing_in_the_crystal_Å": 8.42, "shortest_contact_between_layers_Å": 3.87}, "structure": {"free_layer": {"layer_group_in_its_standard_setting": "p-6m2", "cell": {"a": 4.007, "b": 4.007, "gamma": 120.0}, "columns": ["element", "x", "y", "height_Å"], "atoms": [["In", 0.6667, 0.3333, -1.392], ["In", 0.6667, 0.3333, 1.392], ["Se", 0.0, 0.0, -2.668], ["Se", 0.0, 0.0, 2.668]], "relaxed_in": "r²SCAN+rVV10"}, "bulk_crystal": {"cell": {"a": 4.019, "c": 25.252}, "sites": [["In", "3a", 0, 0, 0], ["In", "3a", 0, 0, 0.1103], ["Se", "3a", 0, 0, 0.2832], ["Se", "3a", 0, 0, 0.4938]], "relaxed_in": "r²SCAN+rVV10", "starting_structure": "a calculated one from the Materials Project"}}, "ground_state": {"method": "r²SCAN+rVV10", "program": "dft", "energy_above_hull_meV_per_atom": 0, "magnetic_order": "none"}, "notes_on_the_results": {"notes": ["The layer's gap comes out indirect, with its valence top at a point near k = (0.1, 0.07) and its conduction bottom at Γ, but by under 0.1 eV, too little for the method to settle.", "In HSE06, by the DFT code, at the same positions and without spin–orbit coupling, the layer's gap is 2.44 eV, direct or nearly so. The crystal's gap in HSE06 is 1.15 eV.", "The remaining notes are on the crystal's structure and ground state.", "At its size, the gap in r²SCAN+rVV10 is typically 20 to 40% too narrow, by our tests, and can be under half the real one."]}, "run_times": {"this_property": ["r²SCAN+rVV10 single point, 4 runs (4 atoms): from 8 s (36 k-points, cell with vacuum) to 25 s (320 k-points) on 4 vCPUs, summing to 71 s.", "r²SCAN+rVV10 relaxation in a fixed cell, 3 runs (4 atoms, 64 k-points, cell with vacuum): from 22 s (3 steps) to 31 s (5 steps) on 4 vCPUs, summing to 76 s.", "r²SCAN+rVV10 single point with band energies, 2 runs (4 atoms, 36 k-points, cell with vacuum): 11 s (bands at 22 k-points) and 27 s (bands at 47 k-points) on 4 vCPUs (Intel Xeon).", "HSE06 single point with band energies (4 atoms, 72 k-points, bands at 1 k-point, cell with vacuum): 60 s on 16 vCPUs (AMD EPYC).", "HSE06 single point (4 atoms, 196 k-points): 19 s on 16 vCPUs (AMD EPYC).", "Together these used 33 vCPU-minutes."]}}